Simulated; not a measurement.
{"formula": "Ba4YNb3O12", "space_group": "Im-3m", "property": "electric field gradients and quadrupole couplings", "method": {"name": "r²SCAN", "program": "dft", "known_error": "In our tests on 74 crystals, none a known magnet or with a U, 83 quadrupole couplings lay typically 10% from the measured ones, but small ones can be far off, and in four salts with nearly degenerate d orbitals Fe's Mössbauer splittings were mostly 1.6 to 3 times too large."}, "notes": ["The gradients are for atoms at rest. Vzz is the tensor's principal value of largest size. A coupling is the size of eQVzz/h, for the isotope's tabulated quadrupole moment Q (Stone, IAEA, INDC(NDS)-0833, 2021). A site's number counts its element's sites in the structure's order.", "The gradients are those of the magnetic state, whose order, uneven filling of the orbitals or slight distortion can give a site a gradient or an asymmetry that the structure's symmetry forbids. Where it makes a site's atoms differ, the largest is given. An NQR line leaves out the hyperfine field of that order, which would split it.", "The remaining notes are on the crystal's structure and ground state.", "Without a U, r²SCAN can turn an insulating oxide or halide with moments into a metal.", "r²SCAN can give a metal moments that are too large, or that the real one lacks, and can choose the wrong order."], "caution": "Some of these results are doubtful; see the notes after them.", "values": {"sites": {"Ba": {"Vzz_1e21_V_per_m2": 2.61, "asymmetry": 0.0, "isotope": "137Ba", "quadrupole_coupling_size_MHz": 14.9, "highest_NQR_line_MHz": 7.44}, "Y": {"Vzz_1e21_V_per_m2": 0.0}, "Nb": {"Vzz_1e21_V_per_m2": -12.4, "asymmetry": 0.0, "Vzz_axis": "along ⟨100⟩ (towards a neighbouring O)", "isotope": "93Nb", "quadrupole_coupling_size_MHz": 96.3, "highest_NQR_line_MHz": 16.1}, "O1": {"Vzz_1e21_V_per_m2": 2.04, "asymmetry": 0.0, "isotope": "17O", "quadrupole_coupling_size_MHz": 1.27, "highest_NQR_line_MHz": 0.38}, "O2": {"Vzz_1e21_V_per_m2": -2.32, "asymmetry": 0.0, "isotope": "17O", "quadrupole_coupling_size_MHz": 1.44, "highest_NQR_line_MHz": 0.431}}}, "structure": {"cell": {"a": 8.339}, "sites": [["Ba", "8c", 0.25, 0.25, 0.25], ["Y", "2a", 0, 0, 0], ["Nb", "6b", 0, 0.5, 0.5], ["O", "12d", 0.25, 0, 0.5], ["O", "12e", 0.2639, 0, 0]], "relaxed_in": "r²SCAN", "starting_structure": "a calculated one from the Alexandria database"}, "ground_state": {"method": "r²SCAN", "program": "dft", "energy_above_hull_meV_per_atom": 29, "magnetic_order": "ferromagnetic", "kind_of_order_is_decided_in_this_method": false}, "notes_on_the_results": {"notes": ["Among the atoms of Nb, Vzz lies along 3 different directions.", "By Löwdin's projections, Nb's d orbitals hold 3.23 electrons, and dxy + dx²−y² − (dxz + dyz)/2 − dz² is +0.05, with z along the axis of Vzz. These counts move charge from anions to cations, so they compare only between sites with like neighbours, and to about 0.03 electron. A positive imbalance makes Vzz more positive, but uneven p orbitals, which aren't counted, often outweigh it.", "At Ba, O1 and O2, a coarser mesh of k-points may change the gradient by up to a quarter, or by 0.04 × 10²¹ V/m² where it is small.", "The remaining notes are on the crystal's structure and ground state.", "The magnetic order is undecided, since the lowest states are too close to rank with confidence.", "The ground state's Fermi level lies about 0.8 eV above a gap of about 2.8 eV, with 2 electrons between them for every 20 atoms."]}, "run_times": {"this_property": ["r²SCAN single point with electric field gradients, 2 runs (20 atoms, spin-polarised): 21 s (7×7×7 k-mesh) and 2.4 min (9×9×9 k-mesh) on 16 vCPUs (AMD EPYC).", "r²SCAN single point (20 atoms, 7×7×7 k-mesh, spin-polarised): 26 s on 16 vCPUs (AMD EPYC).", "Together these used 51 vCPU-minutes."]}}